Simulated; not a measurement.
{"formula": "ZnSiN2", "space_group": "I-42d", "property": "surface energy and band edges", "of": {"face": "(1 0 1)", "termination": "half a plane of N, with Zn at 0.49 Å beneath it as cut"}, "method": {"name": "r²SCAN on a slab, with HSE06 for the band edges that are marked so", "program": "dft", "known_error": "In our tests on ten faces, ionisation energies were on average 0.4 eV off in HSE06 and 0.8 in r²SCAN, and up to 1.1 and 1.7 too low (MgO), and seven faces' affinities 0.3 and 0.4 eV off on average, and up to 0.9 and 1.2; the surface energy is untested."}, "notes": ["The band edges are the crystal's own, and leave out the face's states in the gap.", "The cut leaves half of one plane on each side, and a face that ends in a whole plane can have very different values.", "The cut breaks 14.4 Zn–N (2.04 Å) and 4.8 Si–N (1.75 Å) bonds per nm², for the two new faces together.", "The slab is bare and stoichiometric. A learned potential (PET-OMat) chose its cut and starting positions, from which r²SCAN relaxed it, with its middle held. A reconstruction may have been missed.", "The remaining notes are on the crystal's structure and ground state.", "The gap in r²SCAN is typically 20 to 30% too narrow, by our tests."], "caution": "Some of these results are doubtful; see the notes after them.", "structure": {"cell": {"a": 4.441, "c": 8.299}, "sites": [["Zn", "4a", 0, 0, 0], ["Si", "4b", 0, 0, 0.5], ["N", "8d", 0.3062, 0.25, 0.125]], "relaxed_in": "r²SCAN", "starting_structure": "a calculated one from the Alexandria database", "slab": {"atoms": 80, "thickness_A": 19.6, "surface_cell": {"a": 4.44, "b": 9.41, "gamma": 90.0}}}, "values": {"surface_energy_J_per_m2": 2.9, "ionisation_energy_eV": 6.26, "electron_affinity_eV": 2.5, "ionisation_energy_hse06_eV": 6.77, "electron_affinity_hse06_eV": 2.18, "gap_at_face_eV": 1.33, "filled_surface_states_above_valence_top_eV": 1.53, "empty_surface_states_below_conduction_bottom_eV": 0.9, "tensile_surface_stress_averaged_over_directions_N_per_m": 0.3, "outer_atoms_move_out_from_slab_middle_A": {"N": -0.03}}, "ground_state": {"method": "r²SCAN", "program": "dft", "energy_above_hull_meV_per_atom": 7, "magnetic_order": "none"}, "notes_on_the_results": {"notes": ["Relaxing moves Zn atoms by up to 1.3 Å, so the values are of a face that has rearranged, and may no longer end as it was cut.", "The face's states suggest that broken Si–N bonds are left dangling, and a face that rebonds can have a far lower energy and other band edges.", "Another cut of this face, which the learned potential puts about as low or lower, wasn't calculated to the end or failed a check.", "The remaining notes are on the crystal's structure and ground state.", "The crystal lies 7 meV per atom above another structure of this formula, one from the Materials Project in space group Pna2_1."]}, "run_times": {"this_property": ["The learned potential PET-OMat, first guess at the structure, which DFT may not use (8 atoms): 9 s on 4 vCPUs (Intel Xeon).", "The learned potential PET-OMat, screening and relaxations of candidate slabs, 3 runs (at most 128 atoms): from 53 s (1 face) to 8.3 min (13 faces) on 16 vCPUs, summing to 12 min.", "r²SCAN relaxation in a fixed cell, 6 runs (cell with vacuum): from 16 s (32 atoms, 16 k-points, 5 steps) to 47 s (48 atoms, 8 k-points, 18 steps) on 16 vCPUs (AMD EPYC), summing to 3.0 min.", "r²SCAN single point, 9 runs: from 5 s (8 atoms, 128 k-points) to 71 s (8 atoms, 2,431 k-points) on 4 vCPUs (AMD EPYC), summing to 3.1 min.", "r²SCAN single point, 10 runs: from 15 s (40 atoms, 20 k-points, cell with vacuum) to 4.5 min (80 atoms, 78 k-points, cell with vacuum) on 16 vCPUs (AMD EPYC), summing to 9.5 min.", "r²SCAN single point with band energies, 3 runs (cell with vacuum): from 37 s (48 atoms, 16 k-points, bands at 38 k-points) to 79 s (88 atoms, 10 k-points, bands at 21 k-points) on 16 vCPUs (AMD EPYC), summing to 3.0 min.", "r²SCAN single point with band energies (8 atoms, 75 k-points, bands at 1 k-point): 4 s on 4 vCPUs (AMD EPYC).", "HSE06 single point with band energies (8 atoms, 75 k-points, bands at 2 k-points): 10 s on 16 vCPUs (AMD EPYC).", "HSE06 single point, 3 runs (cell with vacuum): from 27 s (32 atoms, 9 k-points) to 47 s (48 atoms, 6 k-points) on 16 vCPUs (AMD EPYC), summing to 1.9 min.", "Together these used 8.2 vCPU-hours.", "These runs were for 5 cuts of its faces together."]}}